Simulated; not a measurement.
{"formula": "YbCd6", "space_group": "I23", "property": "a calculation that gave no result", "of": "relaxed structure and ground state", "method": {"name": "SCAN", "program": "VASP 6.6.1", "in_general": "The crystal is relaxed with density functional theory in VASP, a plane-wave PAW code, using SCAN, a meta-GGA functional, with spin. DFT starts from a learned potential's guess (PET-MAD or PET-OMat) where that lies near the starting structure, and from the starting structure too where the guess goes far. A few collinear magnetic orders are tried wherever a moment survives, and the relaxation keeps the starting symmetry unless such an order lowers it. All this is at 0 K, for perfectly ordered crystals, without zero-point energy, spin–orbit coupling, a Hubbard U or long-range dispersion forces. VASP gives the energies, forces and stresses, and our own optimiser moves the atoms and the cell, with the stress corrected for the finite cutoff.", "caveats": ["In the real crystal, the Cd₄ tetrahedron at the centre of each cluster takes several orientations at random. Here they all have the same idealised one, with corners on the threefold axes."]}, "notes": ["Its times may leave out other runs that it had begun."], "structure": {"relaxed_in": null, "starting_structure": "one of 1971 from the Crystallography Open Database, in which we moved one misplaced Cd site", "before_relaxation": {"space_group": "I23", "cell": {"a": 15.638}, "sites": [["Yb", "24f", 0, 0.1879, 0.3014], ["Cd", "24f", 0, 0.2305, 0.0914], ["Cd", "8c", 0.43, 0.43, 0.43], ["Cd", "24f", 0.201, 0.114, 0.3434], ["Cd", "8c", 0.1645, 0.1645, 0.1645], ["Cd", "24f", 0, 0.4055, 0.3488], ["Cd", "12d", 0.4065, 0, 0], ["Cd", "8c", 0.8355, 0.8355, 0.8355], ["Cd", "24f", 0.799, 0.886, 0.6566], ["Cd", "12e", 0.1956, 0, 0.5]]}}, "notes_on_the_results": {"notes": ["It was stopped before it finished."]}, "run_times": {"this_calculation": ["The learned potential PET-MAD, first guess at the structure, which DFT may not use (84 atoms): 17 s on 4 vCPUs (AMD EPYC).", "VASP, SCAN single point, unfinished, 2 runs (84 atoms, 2×2×2 k-mesh, spin-polarised, light settings): 6.0 h each on 16 vCPUs (AMD EPYC).", "Together these used 192 vCPU-hours."]}}